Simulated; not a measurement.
{"formula": "La2O2(SO4)", "space_group": "C2/c", "property": "relaxed structure and ground state", "method": {"name": "rVV10", "program": "VASP 6.6.1", "in_general": "The crystal is relaxed with density functional theory in VASP, a plane-wave PAW code, using rVV10, a nonlocal van der Waals functional, with spin. DFT starts from a learned potential's guess (PET-MAD or PET-OMat) where that lies near the starting structure, and from the starting structure too where the guess goes far. A few collinear magnetic orders are tried wherever a moment survives, and the relaxation keeps the starting symmetry unless such an order lowers it. All this is at 0 K, for perfectly ordered crystals, without zero-point energy, spin–orbit coupling or a Hubbard U. VASP gives the energies, forces and stresses, and our own optimiser moves the atoms and the cell, with the stress corrected for the finite cutoff."}, "values": {"volume_Å3_per_atom": 14.03, "density_g_per_cm3": 5.34, "formation_energy_eV_per_atom": -2.868, "band_gap_eV": 4.57, "least_direct_gap_eV": 4.75, "magnetic_order": "none"}, "structure": {"cell": {"a": 14.477, "b": 4.318, "c": 8.455, "beta": 107.11}, "sites": [["La", "8f", 0.1669, 0.006, 0.0835], ["S", "4e", 0, 0.444, 0.25], ["O", "8f", 0.001, 0.2388, 0.395], ["O", "8f", 0.0896, 0.3628, 0.7935], ["O", "8f", 0.247, 0.487, 0.6235]], "relaxed_in": "rVV10", "starting_structure": "a calculated one from the Materials Project", "before_relaxation": {"space_group": "C2/c", "cell": {"a": 14.371, "b": 4.28, "c": 8.373, "beta": 107.07}, "sites": [["La", "8f", 0.1673, 0.0059, 0.0836], ["S", "4e", 0, 0.442, 0.25], ["O", "8f", 0.0009, 0.2387, 0.3939], ["O", "8f", 0.0887, 0.3661, 0.7932], ["O", "8f", 0.2473, 0.4868, 0.6236]]}}, "notes_on_the_results": {"notes": ["Relaxed La₂O₂(SO₄): space group C2/c, 18 atoms in the primitive cell, 14.03 Å³ per atom, 5.34 g/cm³", "Neighbours: La has 8 O at 2.40 to 2.85 Å [1 more O at 3.42 Å]. S has 4 O (2 at 1.49 and 2 at 1.51 Å). O1 has 1 S at 1.51 Å and 2 La at 2.68 Å. O2 has 1 S at 1.49 Å and 2 La at 2.83 and 2.85 Å. O3 has 4 La at 2.40 to 2.45 Å. The shortest La–La distance is 3.77 Å.", "Formation energy: −2.868 eV per atom, from double hcp La (space group P6_3/mmc), orthorhombic S₈ (space group Fddd) and O₂ molecules.", "Magnetism: no moments survive from a start with parallel spins.", "Band gap (rVV10): 4.57 eV, indirect, from a point near k = (0.65, 0.29, −0.38) to Γ. The least direct gap is 4.75 eV, at Γ. Here k is in the reciprocal axes of the conventional cell."]}, "run_times": {"this_calculation": ["VASP, rVV10 single point, 2 runs (18 atoms): 70 s (24 k-points, spin-polarised, light settings) and 2.4 min (96 k-points) on 32 vCPUs (AMD EPYC).", "The learned potential PET-OMat, finite-difference Hessian to precondition DFT's relaxation (18 atoms): 10 s on 4 vCPUs (AMD EPYC).", "VASP, rVV10 relaxation (18 atoms, 24 k-points, 3 steps): 2.4 min on 32 vCPUs (AMD EPYC).", "VASP, rVV10 single point with band energies (18 atoms, 36 k-points, bands at 164 k-points): 7.9 min on 32 vCPUs (AMD EPYC).", "Together these used 7.4 vCPU-hours."]}}